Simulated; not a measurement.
{"formula": "LiF", "space_group": "Fm-3m", "property": "sound speeds, the Debye temperature, and rough estimates of the thermal conductivity", "method": {"name": "Christoffel's equation for sound, starting from the crystal as relaxed in PBEsol", "program": "dft", "run_in": "PBEsol", "by_quantity": ["Debye temperature, longitudinal speed of sound, transverse speed of sound: PBEsol, from the elastic constants"], "in_general": "The elastic constants, from strained cells in the ground state's own method, give the speeds and the Debye temperature. Cahill's model gives the conductivity of a glass, and Slack's formula a rough one for the crystal, with no scattering calculated and the anharmonicity guessed from Poisson's ratio. In our test on 51 measured crystals, with r²SCAN's elastic constants, Slack's was typically off by a factor of 2.6, either way. The ground state's own program gives the stresses. Our own scripts fit the elastic constants to them, and apply the published formulas."}, "structure": {"cell": {"a": 4.007}, "sites": [["Li", "4a", 0, 0, 0], ["F", "4b", 0.5, 0.5, 0.5]], "relaxed_in": "PBEsol", "starting_structure": "a measured one from the Crystallography Open Database"}, "values": {"longitudinal_sound_speed_of_a_polycrystal_in_km/s": 7.27, "shear_sound_speed_of_a_polycrystal_in_km/s": 4.41, "Debye_mean_of_the_sound_speeds_in_km/s": 4.85, "highest_sound_speed_in_any_direction_in_km/s": 7.6, "lowest_sound_speed_in_any_direction_in_km/s": 3.87, "acoustic_impedance_of_a_polycrystal_in_MRayl": 19.5, "Debye_temperature_from_the_elastic_constants_in_K": 721, "least_lattice_thermal_conductivity_at_300_K_by_Cahill's_model_in_W/(m_K)": 1.65, "lattice_thermal_conductivity_at_300_K_by_Slack's_formula_in_W/(m_K)": 38.3}, "notes_on_the_results": {"notes": ["Sound, from the elastic constants by the DFT code's PBEsol: in a polycrystal 7.27 km/s lengthwise and 4.41 in shear, from a bulk modulus of 72.2 GPa, a shear modulus of 52.0 GPa and a density of 2.68 g/cm³. Its acoustic impedance is 19.5 MRayl.", "The three waves' speeds in km/s are 6.85, 4.81 and 4.81 along a. Over all directions they range from 3.87 to 7.60.", "Debye temperature: 721 K, from a mean speed of 4.85 km/s, which is over the single crystal's directions and weights the slowest waves most.", "Cahill's model gives 1.65 W/(m K) at 300 K for the conductivity that its lattice would have as a glass, which is roughly the least that it could have.", "Slack's formula gives 38 W/(m K) at 300 K, for 2 atoms in the primitive cell and a Grüneisen parameter of 1.32, which is only guessed from Poisson's ratio, 0.21. No scattering of phonons was calculated."]}, "run_times": {"this_calculation": ["PBEsol relaxation in a fixed cell for the elastic constants, 2 runs (2 atoms, 10×10×10 k-mesh, 1 step): 3 s each on 4 vCPUs (Intel Xeon)."]}}